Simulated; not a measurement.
{"formula": "SrIn2Al2", "space_group": "I4/mmm", "property": "relaxed structure and formation energy", "method": {"name": "r²SCAN", "program": "dft", "known_error": "On alloys and other crystals with few anions or none in our tests, it missed measured formation enthalpies by 0.05 eV per atom and volumes by 1.5% on average. Its competing phases and elements may have used any of our builds. Put on one zero, their energies agreed within 0.13 meV per atom in nine of ten, but about one magnetic run in fifty ended in another state."}, "notes": ["A learned potential took the relaxation's first steps, and DFT finished it. No distortion of lower symmetry was looked for, except any that an order of spins or orbitals brings, so the crystal may be unstable against one.", "The hull is built from a list of measured and predicted phases of these elements, in the same method. Most of those were relaxed by a learned potential and then loosely by DFT, which in a few left the potential's cell as it was.", "The states at the Fermi level are averaged over about 0.1 eV.", "The formation energy is relative to fcc Sr (ferromagnetic in r²SCAN, unlike the real metal; the moments lower that metal by about 8 meV per Sr atom), tetragonal In and fcc Al.", "Our list of phases has no other structure of this formula, so none was compared."], "structure": {"cell": {"a": 4.632, "c": 11.83}, "sites": [["Sr", "2a", 0, 0, 0], ["In", "4e", 0, 0, 0.3811], ["Al", "4d", 0, 0.5, 0.25]], "relaxed_in": "r²SCAN", "before_relaxation": {"source": "a calculated one from the Alexandria database", "space_group": "I4/mmm", "cell": {"a": 4.64, "c": 11.99}, "sites": [["Sr", "2a", 0, 0, 0], ["In", "4e", 0, 0, 0.3813], ["Al", "4d", 0, 0.5, 0.25]]}}, "values": {"formation_energy_eV_per_atom": -0.299, "energy_above_hull_meV_per_atom": 74, "cohesive_energy_eV_per_atom": 3.05, "band_gap_eV": 0.0, "states_at_fermi_level_per_eV_per_atom": 0.24, "unenhanced_sommerfeld_coefficient_mJ_per_K2_per_mol_of_atoms": 0.56, "density_g_per_cm3": 4.86, "volume_Å3_per_atom": 25.38, "magnetic_order": "none", "dimensions_of_bonding": 3, "is_polar": false, "nearest_neighbours_Å": {"In–Al": 2.79, "Sr–In": 3.56}, "neighbours": {"Sr": "8 In at 3.56 Å and 8 Al at 3.76 Å", "In": "4 Al at 2.79 Å, 1 In at 2.81 Å and 4 Sr at 3.56 Å", "Al": "4 In at 2.79 Å, 4 Al at 3.28 Å and 4 Sr at 3.76 Å [distorted cuboctahedron]"}, "lowest_mixture_of_other_formulas": [{"formula": "SrIn2", "space_group": "P6_3/mmc", "share_of_atoms": 0.6, "formation_energy_eV_per_atom": -0.621, "structure_is_from": "the Materials Project"}, {"formula": "Al", "share_of_atoms": 0.4}], "energy_above_that_mixture_meV_per_atom": 74}, "notes_on_the_results": {"notes": ["The relaxed crystal is itself among the listed phases, one built by analogy with a form of SrGa₂Al₂.", "No moments survive from a start with parallel spins.", "Its electrons could fill whole bands, but these overlap the next by at least 0.70 eV."]}, "run_times": {"relaxation_and_ground_state": ["The learned potential PET-MAD, first guess at the structure, which DFT may not use (5 atoms): 13 s on 4 vCPUs (Intel Xeon).", "r²SCAN single point, 4 runs (5 atoms): from 5 s (243 k-points, light settings) to 10 s (864 k-points) on 4 vCPUs (Intel Xeon), summing to 30 s.", "r²SCAN relaxation (5 atoms, 288 k-points, 4 steps): 10 s on 4 vCPUs (Intel Xeon).", "r²SCAN single point with band energies (5 atoms, 400 k-points, bands at 153 k-points): 11 s on 4 vCPUs (Intel Xeon).", "Together these used 4.3 vCPU-minutes."]}}